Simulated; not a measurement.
{"formula": "K2Cu2NiF6", "space_group": "C2/m", "property": "band gap", "method": {"name": "HSE06, without phonons or spin–orbit coupling", "program": "dft", "known_error": "In our tests on 44 magnetic insulators of 3d metals, HSE06 missed the measured gap, mostly an edge of absorption, by 0.7 eV on average, and was usually too wide."}, "notes": ["Whether the gap is direct is judged in the zone of the magnetic cell, which is twice as large as the crystal's primitive cell and folds its bands.", "Excitations within a partly filled d shell can absorb light far below this gap.", "The remaining notes are on the crystal's structure and ground state.", "r²SCAN+U can choose the wrong magnetic order, or give one to a crystal that really has none."], "structure": {"cell": {"a": 10.683, "b": 5.723, "c": 6.282, "beta": 122.61}, "sites": [["K", "4i", 0.2224, 0, 0.6815], ["Cu", "4i", 0.4276, 0, 0.2646], ["Ni", "2a", 0, 0, 0], ["F", "4i", 0.2182, 0, 0.115], ["F", "8j", 0.0534, 0.2415, 0.2677]], "relaxed_in": "r²SCAN+U (U = 2.4 eV on Ni)", "starting_structure": "a calculated one from the Alexandria database"}, "values": {"band_gap_eV": 3.17, "gap_type": "indirect, but nearly direct", "least_direct_gap_eV": 3.18, "sizes_of_the_largest_moments_within_atomic_spheres_μB": {"Ni": 1.76}}, "ground_state": {"method": "r²SCAN+U", "program": "dft", "energy_above_hull_meV_per_atom": 209, "band_gap_eV": 1.35, "magnetic_order": "antiferromagnetic"}, "run_times": {"this_property": ["HSE06 single point with band energies (22 atoms, 24 k-points, bands at 4 k-points, spin-polarised): 93 s on 16 vCPUs (Intel Xeon)."]}}